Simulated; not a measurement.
{"step": "2 NH2* → NH3* + NH*", "face": "ε-TaN(10-11)", "about": "Part of a network of reactions for the thermal atomic layer deposition of TaN on itself. The slab was cut from the crystal at rev-vdW-DF2's lattice (a = 5.210, c = 2.913 Å), and is 9.2 Å thick, with its lowest 58% of atoms held and N outermost. In rev-vdW-DF2 it had the lowest surface energy of 12 endings with the film's own formula, of 4 low-index faces that aren't polar, each in its smallest cell. In rev-vdW-DF2's tests of this slab with Cl, CO and an adatom, a finer k-mesh than the energies' moved an energy of adsorption by up to 0.02 eV (0.7%), a wider cell (where the site was the same) by 0.006 eV (0.3%), and more held layers by 0.03 eV (1.1%), where the percentages are of those energies' mean size. Vibrations are taken on a rigid slab, so by the reduced mass the stretch of a bond to one of its N, other than H's, can be a quarter or more too low. The film is taken to be this form of the crystal, though it may grow in another, or be amorphous.", "method": "Plane-wave PAW DFT in our DFT code. rev-vdW-DF2 made the structures and vibrations, from starts that learned potentials proposed, and r²SCAN+rVV10, optB88-vdW and RPBE are single points on those structures. optB88-vdW is close kin to rev-vdW-DF2, so their agreement shows little, and RPBE has no dispersion, so it binds large fragments too weakly. A star marks what is adsorbed. Each fragment is alone in its cell on a clean face, where a film that grows is crowded and rough. Energies are electronic, with no zero-point energy unless they say so. The slab is Ta48N48, with its lowest 56 atoms held, in a cell of 1.12 nm² by 25 Å, with a dipole correction. Its k-mesh is 2×2 shifted for structures and 3×3 shifted for energies, which are extrapolated from a Gaussian smearing of 0.2 eV. Each energy had a search for lower electronic states. rev-vdW-DF2's also tested for a magnet, and the other methods have spin only where it found one. Wavenumbers are with the slab held still, so by the reduced mass the stretch of a bond to one of its atoms is too low, by up to about half where that atom is much the lighter. Reactants and products are each at their lowest found, and apart, from runs that aren't among those timed here. Atoms count as bonded within 1.22 times the sum of their covalent radii plus 0.1 Å, and hollows of different stacking aren't told apart.", "search": "The learned potential PET-MAD began 18 scans and 40 guesses with the bonds half made, and refined the lowest, which it also tried at 24 other places. Another learned potential climbed from 32 copies of the lowest tops. DFT tried 2 of the lowest paths, and a lower one may exist. Moves between sites and conformers are taken to be faster than the step. One calculator jumped between all these structures, which is the likely cause of any warning on its trajectory's energy.", "known_errors": ["Against 15 barriers of small molecules on Ru, Rh, Ir and NiAl, derived from measurements (three are those of functionals that match molecular beams, one of them RPBE), the mean absolute error was 0.41 eV (46% of the mean size) in rev-vdW-DF2, 0.50 (55%) in r²SCAN+rVV10, 0.35 (39%) in optB88-vdW and 0.16 (18%) in RPBE. On average rev-vdW-DF2 put the 7 from the gas 0.56 eV (77%) too low, the 5 splittings on the surface 0.29 eV (31%) too low and the 3 recombinations 0.28 eV (22%) too high. In rev-vdW-DF2, 29 differences between them of over 0.2 eV (0.87 on average) were 58% off, and 86% had the right sign. So rev-vdW-DF2 missed our pass mark (0.2 eV and 25%, with differences under 50% off and 85% right in sign). RPBE met it. Trends between faces are barely tested. No measured case had a halogen, a precursor or a large ligand, or was on Mo or a silicide.", "A random 162 steps were searched again on PET-MAD alone, about three times as hard and from another seed. In rev-vdW-DF2 its top was over 0.1 eV lower (about 14% of a typical barrier) in 24, and that much higher in 11. Only 10 of the lower ones were converged saddles that lead to the products, and those were at most 0.5 eV lower.", "As a test of the program alone, VASP made r²SCAN+rVV10 single points on the same structures for 1099 steps of smaller fragments without spin. Its barriers differed from our DFT code's by a mean 0.004 eV (0.6% of their mean size), and by at most 0.03."], "outcome": "The top is a saddle that was converged on DFT's forces, with a negative curvature along its mode. DFT relaxations from its two sides gave the structures before and after it. Those could stop at 0.05 eV/Å, so either may be a shelf and no true minimum.", "top_above_the_reactants_eV": {"rev-vdW-DF2": 1.31, "r²SCAN+rVV10": 1.38, "optB88-vdW": 1.38, "RPBE": 1.37, "range": "0.07 eV, 5% of their mean size (0.07 eV without RPBE)"}, "reaction_energy_eV": {"rev-vdW-DF2": 0.59, "r²SCAN+rVV10": 0.64, "optB88-vdW": 0.6, "RPBE": 0.49, "range": "0.15 eV, 26% of their mean size (0.05 eV without RPBE)", "signs": "agree"}, "rates": {"about": "By transition-state theory, at kT/h over the highest in free energy of the top and the two sides, with no tunnelling, diffusion or count of equivalent paths. Where two fragments meet, a constant is per site, and is to be multiplied by both coverages. The adsorbate's atoms vibrate harmonically on a rigid slab, with imaginary modes and those under 50 cm⁻¹ raised to that, which understates the entropy of what is loosely bound.", "°C": [200, 300, 400], "forward": {"rev-vdW-DF2_zero_point_change_to_the_top_eV": -0.14, "rev-vdW-DF2_prefactor_over_the_top_at_300_°C_per_s": "5.9e+12", "log10_rate_constant_per_s": {"rev-vdW-DF2": [0.3, 2.5, 4.0], "r²SCAN+rVV10": [-0.5, 1.9, 3.5], "optB88-vdW": [-0.4, 1.9, 3.5], "RPBE": [-0.4, 2.0, 3.6], "range": [0.8, 0.6, 0.5], "range_without_RPBE": [0.8, 0.6, 0.5]}}, "backward": {"rev-vdW-DF2_zero_point_change_to_the_top_eV": -0.12, "rev-vdW-DF2_prefactor_over_the_top_at_300_°C_per_s": "5.3e+11", "log10_rate_constant_per_s": {"rev-vdW-DF2": [5.4, 6.5, 7.2], "r²SCAN+rVV10": [5.2, 6.3, 7.1], "optB88-vdW": [4.8, 6.0, 6.9], "RPBE": [3.7, 5.1, 6.1], "range": [1.7, 1.4, 1.1], "range_without_RPBE": [0.6, 0.5, 0.3]}}}, "in_rev-vdW-DF2": {"apart": {"NH2*": "N to 2 Ta", "NH3*": "N to 1 Ta", "NH*": "N to 3 Ta"}, "along_the_path": {"before": {"eV_against_the_top_on_the_structures_mesh": -1.26, "parting_N1–H3_Å": 1.02, "forming_H3–N4_Å": 4.44, "bonded": "N to 2 Ta (×2)"}, "top": {"eV_against_the_top_on_the_structures_mesh": 0.0, "parting_N1–H3_Å": 1.34, "forming_H3–N4_Å": 1.35, "bonded": "N to 2 Ta; N to 1 Ta"}, "after": {"eV_against_the_top_on_the_structures_mesh": -0.64, "parting_N1–H3_Å": 3.29, "forming_H3–N4_Å": 1.03, "bonded": "N to 2 Ta; N to 1 Ta"}}, "at_the_top": {"bonds_to_the_slab_Å": {"N1–Ta(s)": [2.1, 2.23], "N4–Ta(s)": [2.18]}, "own_bonds_Å": {"N1–H2": 1.03, "N1–H3": 1.34, "H3–N4": 1.35, "N4–H5": 1.03, "N4–H6": 1.02}, "bader_charge_e": -1.07, "bader_charges_e": {"N1": -1.38, "H2": 0.34, "H3": 0.46, "N4": -1.19, "H5": 0.35, "H6": 0.35}, "work_function_eV": {"clean": 4.28, "with_it": 3.84}, "d_band_centre_of_the_bonded_atoms_when_clean_eV": 0.88, "largest_move_of_a_slab_atom_Å": 0.12, "wavenumbers_cm-1": "1440i 196 208 323 411 454 556 617 722 750 768 878 1336 1499 1567 3316 3342 3431", "structure_Å": "N1 0.00 0.00 0.63; H2 0.71 0.19 1.36; H3 -0.55 -1.15 1.07; N4 -0.92 -2.40 1.41; H5 -0.28 -2.63 2.19; H6 -1.88 -2.43 1.77; Ta(s) 0.83 -0.91 -1.22; Ta(s) -0.48 1.70 -0.49; Ta(s) -0.45 -3.43 -0.46"}}, "run_times": ["a search for a fragment's poses with the learned potential PET-MAD (99 atoms): 135 s on 16 vCPUs (AMD EPYC).", "a search for a step's saddles with the learned potential PET-MAD (102 atoms): 1,757 s on 16 vCPUs (Intel Xeon).", "rev-vdW-DF2 search for a saddle and its ends in our DFT code, with the learned potential PET-MAD choosing the steps (102 atoms): 1,371 s on 16 vCPUs (Intel Xeon).", "rev-vdW-DF2 relaxation of a slab in our DFT code (96 atoms): 72 s on 16 vCPUs (AMD EPYC).", "rev-vdW-DF2 single point on a slab in our DFT code, with a search for lower electronic states, 3 runs (96 to 102 atoms): 51 to 1,028 s each on 16 vCPUs (AMD EPYC, Intel Xeon).", "r²SCAN+rVV10 single point on a slab in our DFT code, with a search for lower electronic states, 2 runs (96 to 102 atoms): 514 to 574 s each on 16 vCPUs (Intel Xeon).", "optB88-vdW single point on a slab in our DFT code, with a search for lower electronic states, 2 runs (96 to 102 atoms): 78 to 136 s each on 16 vCPUs (AMD EPYC).", "RPBE single point on a slab in our DFT code, with a search for lower electronic states, 2 runs (96 to 102 atoms): 70 to 153 s each on 16 vCPUs (AMD EPYC, Intel Xeon).", "searches for saddles and their ends with a learned potential, and not DFT (102 atoms): 15 s on one shared H100.", "rev-vdW-DF2 force constants of an adsorbate by finite differences in our DFT code (102 atoms): 815 s on 16 vCPUs (AMD EPYC)."]}